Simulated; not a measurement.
{"formula": "C4H6O6Zn", "space_group": "P2_1/c", "property": "Seebeck coefficient against doping and temperature", "of": {"carriers": "electrons"}, "method": {"name": "Boltzmann equation at a constant relaxation time, on HSE06's bands with spin–orbit coupling, as our own script fitted them to its levels and r²SCAN's", "program": "The DFT code and BoltzTraP2 26.3.1", "known_error": "In our only tests with gaps over 1 eV in r²SCAN, on three oxides and TiCoSb, whose gaps reach 2.2 eV, it fell short of all 14 measured coefficients, typically by a third."}, "notes": ["BoltzTraP2 interpolated the bands from 631 k-points that symmetry leaves distinct, and misses further points near the edges by about 2 meV.", "Each mass is that of one parabolic band with as many electrons and the same conductivity or Seebeck coefficient.", "While one sign of carrier conducts, the coefficient depends on how the relaxation time changes with energy, and not on its length. The second set of values has scattering in proportion to the density of states, which in doped crystals missed measurements by more, nearly always falling short, and sometimes had the wrong sign.", "The highest power factor is sought among the dopings of 10¹⁷ to 10²¹ per cm³ that give the coefficient the carriers' own sign, and leave the Fermi level within 0.5 eV of the gap.", "Doping only moves the Fermi level in the static crystal's bands, which is crude at 10²¹ per cm³. Phonon drag and polarons are left out, and whether the crystal can be so doped or so heated isn't calculated.", "The remaining notes are on the crystal's structure and ground state.", "The gap in r²SCAN+rVV10 is typically 20 to 30% too narrow, by our tests."], "caution": "Some of these results are doubtful; see the notes after them.", "values": {"seebeck_coefficient_microvolt_per_K": null}, "structure": {"cell": {"a": 3.319, "b": 10.155, "c": 8.812, "beta": 95.94}, "sites": [["Zn", "2a", 0, 0, 0], ["H", "4e", 0.1684, 0.1308, 0.5645], ["H", "4e", 0.4478, 0.2084, 0.9231], ["H", "4e", 0.5248, 0.6773, 0.3923], ["C", "4e", 0.0854, 0.0558, 0.4794], ["C", "4e", 0.1627, 0.0804, 0.3191], ["O", "4e", 0.0524, 0.5084, 0.7234], ["O", "4e", 0.335, 0.1869, 0.288], ["O", "4e", 0.502, 0.1396, 0.0051]], "relaxed_in": "r²SCAN+rVV10", "starting_structure": "a measured one from the Crystallography Open Database"}, "ground_state": {"method": "r²SCAN+rVV10", "program": "dft", "energy_above_hull_meV_per_atom": 121, "magnetic_order": "none"}, "notes_on_the_results": {"notes": ["The fit to HSE06's levels misses by more than our check allows. So the figures are only a guide, and aren't counted as this crystal's values.", "The bands are r²SCAN's, corrected by a fit to HSE06's own levels at 62 k-points. Near the edges the fit misses a point that is left out of it by about 48 meV, on average.", "The bands have a gap of 4.13 eV, against a gap of 3.21 eV in r²SCAN with spin–orbit coupling.", "Within 0.3 eV of their bottom, the conduction bands have minima at the zone-boundary point k = (0, 0, 0.5) (one valley, shared by 2 bands). Here k is in the reciprocal axes of the conventional cell. Near the valence band's top the fit misses one of HSE06's own levels by 219 meV. Valleys with a barrier of under 15 meV between them count as one.", "The values without an axis are for grains of all orientations side by side. In so low a symmetry the axes are the conductivity's principal ones, which are found anew at each doping and temperature. It can conduct under 5% as well along the second and along the third as it does at best, so the coefficient there is of little use."]}, "run_times": {"this_property": ["r²SCAN single point (34 atoms, 40 k-points): 14 s on 4 vCPUs (AMD EPYC).", "r²SCAN single point (34 atoms, 132 k-points): 10 s on 16 vCPUs (AMD EPYC).", "r²SCAN single point with band energies, 3 runs (34 atoms, 40 k-points): from 9 s (bands at 46 k-points) to 12 s (bands at 30 k-points) on 16 vCPUs (AMD EPYC), summing to 31 s.", "r²SCAN+SOC single point with band energies, 11 runs (34 atoms, 40 k-points): from 17 s (bands at 16 k-points) to 54 s (bands at 84 k-points) on 16 vCPUs (AMD EPYC), summing to 7.0 min.", "Gaussian-process model of a hybrid's correction to the bands, 5 runs: 1 to 5 s each on 4 vCPUs (Intel Xeon), summing to 15 s.", "HSE06+SOC single point with band energies, 4 runs (34 atoms, 12 k-points, light settings): from 1.8 min (bands at 12 k-points) to 2.2 min (bands at 18 k-points) on 16 vCPUs (AMD EPYC), summing to 8.0 min.", "BoltzTraP2, band interpolation and Boltzmann transport (34 atoms, 12 bands, 631 irreducible k-points): 21 s on 4 vCPUs (Intel Xeon).", "BoltzTraP2, band interpolation and search for valleys (34 atoms, 12 bands, 631 irreducible k-points): 16 s on 4 vCPUs (Intel Xeon).", "Together these used 4.2 vCPU-hours."]}}